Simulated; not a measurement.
{"formula": "La2Zn2Ga", "space_group": "C2/m", "property": "Bader charges", "method": {"name": "r²SCAN, with Bader's analysis of the density", "program": "our DFT code", "known_error": "In our tests on over 100 crystals, our DFT code's and VASP's mean charges of an element differed by 0.01 e in the median, and by about 0.3 e at most, in perchlorates, where our DFT code's match a calculation with all the electrons."}, "notes": ["Sites are numbered by element in the order of the structure's list, and are given only where an element's atoms differ by 0.05 e or more.", "A Bader charge is not an oxidation state: in a salt it's usually smaller, and in an alloy it also counts how the atoms share the space.", "Our own script averages the atoms' charges, and gives any maximum of the density on a bond between two like atoms of a non-metal or metalloid to those atoms.", "Electrons between the atoms, as in an electride, count as an atom's unless the density has a maximum there."], "caution": "The crystal's structure or ground state is in some doubt; see the notes after the results.", "values": {"mean_charges_e": {"La": 1.18, "Zn": -0.68, "Ga": -1.01}, "charges_of_unlike_sites_e": {"La1": 1.36, "La2": 1.0, "Zn1": -0.51, "Zn2": -0.84}, "mean_basin_volumes_Å3": {"La": 24.7, "Zn": 22.4, "Ga": 25.7}}, "structure": {"cell": {"a": 11.113, "b": 4.617, "c": 10.246, "beta": 114.2}, "sites": [["La", "4i", 0.0834, 0, 0.3656], ["La", "4i", 0.1861, 0, 0.0552], ["Zn", "4i", 0.3911, 0, 0.3832], ["Zn", "4i", 0.4832, 0, 0.8665], ["Ga", "4i", 0.2313, 0, 0.7131]], "relaxed_in": "r²SCAN", "starting_structure": "a calculated one from the Alexandria database"}, "ground_state": {"method": "r²SCAN", "program": "our DFT code", "energy_above_hull_meV_per_atom": 57, "magnetic_order": "ferromagnetic", "kind_of_order_is_decided_in_this_method": false}, "notes_on_the_results": {"notes": ["The remaining notes are on the crystal's structure and ground state.", "Started from a learned potential's guess instead, DFT relaxes the crystal into another form, with space group C2/m and 24.47 Å³ per atom, which is 23 meV per atom lower.", "Another structure of this formula, one from Alexandria in space group C2/m too but with its atoms arranged differently, lies 23 meV per atom below the crystal.", "The magnetic order is undecided, since the lowest states are too close to rank with confidence. DFT often gives a metal weak moments that the real one lacks, so this one's may not be real."]}, "run_times": {"this_property": ["Our DFT code, r²SCAN single point with Bader charges (10 atoms, 450 k-points, spin-polarised): 2.0 min on 16 vCPUs (Intel Xeon)."]}}